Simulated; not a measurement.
{"formula": "GaAlN2", "space_group": "Pmc2_1", "property": "doping limits", "method": {"name": "r²SCAN supercells of the charged native defects, at one k-point, corrected for their size, and set against HSE06's band edges", "program": "VASP 6.6.1, with our DFT code for the band edges and the permittivity, and pydefect 0.10.1 for the correction", "known_error": "Where two crystals' limits differed by 0.75 eV or more, the one with the lower value had reached the higher measured carrier density in 26 of 26 p-type pairs, mostly against three oxides, and 36 of 47 n-type ones, and in wide gaps the limits can be too hopeful by 0.7 eV or more."}, "notes": ["The limits are from vacancies of Ga, Al and N; interstitial Ga, Al and N; the antisites N on Ga, N on Al, Ga on N, Al on N and Ga on Al. Net charges are in brackets, with any spin. With its electrons paired, each is taken at its usual charges, or, if it has none, at growing charges of both signs, up to one that is too great for it, and beyond 4 only as far as its ions' full charges lead. Unpaired electrons are tried where one of those states has a level for them. A listed state needn't be the defect's stable one anywhere in the gap, and at a high charge may include carriers that the host traps beside it. The supercell has 64 atoms, and its images lie 9.8 Å apart. There, at one mean-value k-point, away from Γ, VASP relaxed 133 defect structures with PBEsol, and then, with r²SCAN, each defect's best at each charge that it held. A relaxation stops, often at its first step in the second functional, once it is predicted to gain under 4 meV more in the first or 8 meV in the second, and that gain is counted. One that runs out of steps may have up to 50 meV left. The size correction (after Kumagai and Oba) uses a static permittivity of 8.6 to 9.7 by axis.", "A limit is the Fermi level at which the first of these native defects costs nothing, and says nothing of whether a dopant dissolves or is shallow.", "The remaining notes are on the crystal's structure and ground state.", "The gap in r²SCAN is typically 20 to 30% too narrow, by our tests."], "caution": "Some of these results are doubtful; see the notes after them.", "values": {"host_band_gap_eV": 4.38, "p_type_limit_above_valence_band_eV": 0.3, "n_type_limit_below_conduction_band_eV": -0.49, "growth_for_these_limits": "the best for each doping"}, "structure": {"cell": {"a": 3.145, "b": 5.438, "c": 5.093}, "sites": [["Ga", "2a", 0, 0.1683, 0], ["Al", "2b", 0.5, 0.3342, 0.4995], ["N", "2a", 0, 0.1734, 0.385], ["N", "2b", 0.5, 0.3404, 0.8712]], "relaxed_in": "r²SCAN", "starting_structure": "an ordered model of a disordered alloy, made by putting other elements into a structure from the Materials Project or the Crystallography Open Database and relaxing it with the learned potential PET-OMat"}, "ground_state": {"method": "r²SCAN", "program": "our DFT code", "energy_above_hull_meV_per_atom": 3, "magnetic_order": "none"}, "notes_on_the_results": {"notes": ["Aligned by the mean electrostatic potential, HSE06's valence-band top lies 0.62 eV below r²SCAN's, and its conduction-band bottom 0.20 eV above r²SCAN's, whose gap is 3.57 eV with the supercell's settings. The chemical potentials are bounded by the crystal's competing phases, calculated in our DFT code with r²SCAN at 0 K, and by N₂ at 1000 K and 1 bar, with free energies from CODATA and the NIST-JANAF tables. Any lower form of its own formula is ignored. These energies put the crystal 3 meV per atom above its competing phases of other formulas, which is within the functional's error, so it is taken as level with them, which narrows the chemical potentials' range or fixes them.", "p-type limit: 0.30 eV, counted from the valence-band top into the gap. With the Fermi level there, the N vacancy (3+) costs nothing. This is with chemical potentials, counted from the elements at 0 K, of −0.28 eV for Ga, −2.23 eV for Al and −1.03 eV for N, in equilibrium with N₂ gas at 1000 K and 1 bar, solid AlN from the Materials Project and solid GaN from the Materials Project.", "In that growth, with the Fermi level at the valence-band top, the formation energies, in the order in which the donors would pin it, are −0.91 eV for the N vacancy (3+), −0.27 eV for the N vacancy (2+, spin 1/2), −0.17 eV for Ga on N (4+), 0.21 eV for interstitial Al (3+), 0.67 eV for Al on N (4+), 1.34 eV for Al on N (5+, spin 1/2), 0.87 eV for interstitial Ga (3+), 1.49 eV for Ga on N (5+, spin 1/2), 2.33 eV for Al on N (6+), 0.42 eV for the N vacancy (+), 2.69 eV for Ga on N (6+), 1.35 eV for Ga on N (3+, spin 1/2), 2.92 eV for interstitial N (3+), 3.02 eV for Al on N (3+, spin 1/2), 3.05 eV for interstitial N (2+, spin 1/2), 3.08 eV for interstitial Ga (2+, spin 1/2), 3.29 eV for Ga on N (2+), 4.20 eV for interstitial Al (2+, spin 1/2), 5.15 eV for Al on N (2+), 5.75 eV for N on Al (2+), 6.10 eV for N on Ga (2+), 3.52 eV for interstitial N (+, spin 1), 5.42 eV for interstitial Ga (+), 5.61 eV for Ga on N (+, spin 1/2), 6.81 eV for N on Al (+, spin 1/2), 7.11 eV for N on Ga (+, spin 1/2) and 7.92 eV for Al on N (+, spin 1/2). Where a defect costs more at a greater charge, by these energies it never takes that charge with the Fermi level in the gap. Around the N vacancy (3+), its 2 nearest Al (at first 1.89 Å away) move about 0.5 Å outwards, and its 2 nearest Ga (at first 1.94 Å away) move about 0.4 Å outwards.", "n-type limit: −0.49 eV, counted from the conduction-band bottom into the gap, and so inside the band. Only with the Fermi level there would the Ga vacancy (3−) cost nothing. This is with chemical potentials, counted from the elements at 0 K, of 0.00 eV for Ga, −1.96 eV for Al and −1.31 eV for N, in equilibrium with elemental Ga, solid AlN from the Materials Project and solid GaN from the Materials Project.", "In that growth, with the Fermi level at the conduction-band bottom, the formation energies, in the order in which the acceptors would pin it, are 1.48 eV for the Ga vacancy (3−), 1.54 eV for the Al vacancy (3−), 2.94 eV for the Ga vacancy (2−, spin 1/2), 8.95 eV for N on Al (6−), 4.80 eV for the N vacancy (3−), 3.21 eV for the Al vacancy (2−, spin 1/2), 6.90 eV for N on Al (4−), 8.70 eV for N on Al (5−, spin 1/2), 7.08 eV for N on Ga (4−), 5.63 eV for interstitial N (3−), 3.80 eV for the N vacancy (2−, spin 1/2), 6.28 eV for N on Ga (3−, spin 1/2), 6.32 eV for N on Al (3−, spin 1/2), 5.84 eV for interstitial N (2−, spin 1/2), 5.97 eV for Ga on N (2−), 15.27 eV for Al on N (5−, spin 1/2), 13.38 eV for Al on N (4−, spin 1), 3.41 eV for the N vacancy (−), 7.09 eV for N on Ga (2−), 7.21 eV for N on Al (2−), 11.89 eV for Al on N (3−, spin 1/2), 4.61 eV for interstitial N (−), 9.78 eV for Al on N (2−), 6.29 eV for Ga on N (−, spin 1/2), 7.78 eV for N on Ga (−, spin 1/2), 7.79 eV for N on Al (−, spin 1/2) and 9.88 eV for Al on N (−, spin 1/2). Where a defect costs more at a greater charge, by these energies it never takes that charge with the Fermi level in the gap. Around the Ga vacancy (3−), its 4 nearest N (at first 1.95 Å away) move about 0.2 Å outwards.", "HSE06 often falls short in a gap this wide. DD-RSH-CAM, a hybrid whose exact exchange follows the crystal's screening in r²SCAN, puts the band edges 5.0 eV apart, by our DFT code and without spin–orbit coupling. With its edges in place of HSE06's, the same defects would give a p-type limit of 0.80 eV and an n-type limit of −0.35 eV. In our tests on four oxides and nitrides, published n-type limits lay within about 0.2 eV of DD-RSH-CAM's, and three p-type ones between the two hybrids'.", "N on Ga (4+), N on Ga (3+), N on Al (4+) and N on Al (3+) are left out, since each doesn't hold that charge here, and takes electrons from the valence band or from distant atoms. N on Ga (6−), N on Ga (5−), Ga on N (4−), Ga on N (3−), Ga on Al (2−) and Ga on Al (−) are left out, since each doesn't hold that charge here, and gives electrons to the conduction band or to distant atoms. Whether a defect holds a charge was tested only in PBEsol or r²SCAN, so a state that is left out might be held with the Fermi level between r²SCAN's band edge and HSE06's. Both limits lie beyond r²SCAN's own band edges, so such a state could pin the Fermi level sooner. A hole or an electron in a wide orbital that is made of a band's own states is taken to move with that band's edge from r²SCAN to HSE06. The formation energies above include that change, which is 0.20 eV for interstitial Al (2+, spin 1/2)."]}, "run_times": {"this_property": ["Our DFT code, r²SCAN single point (8 atoms, 108 k-points): 5 s on 4 vCPUs (AMD EPYC).", "Our DFT code, HSE06 single point (8 atoms, 72 k-points): 9 s on 16 vCPUs (AMD EPYC).", "Our DFT code, r²SCAN single point with band energies (8 atoms, 250 k-points, bands at 4 k-points): 7 s on 4 vCPUs (AMD EPYC).", "Our DFT code, r²SCAN DFPT Γ-point phonons, permittivity and Born charges with their ground state (8 atoms, 108 k-points, further k-points of its own for the field's response): 10 s on 16 vCPUs (AMD EPYC).", "pydefect, finite-size charge corrections, 189 runs: 2 to 4 s each on 4 vCPUs, summing to 8.1 min.", "Our DFT code, r²SCAN DFPT permittivity and Born charges with their ground state (8 atoms, 108 k-points, further k-points of its own for the field's response): 13 s on 4 vCPUs (AMD EPYC).", "Our DFT code, RPA@r²SCAN dielectric matrix at one q-point with its ground state (8 atoms, 8 k-points, 782 empty bands, 150 eV screening cutoff): 16 s on 4 vCPUs (AMD EPYC).", "Our DFT code, DD-RSH-CAM single point (8 atoms, 72 k-points): 16 s on 16 vCPUs (AMD EPYC).", "Its runs, timed or not, include those on the perfect crystal, and any on an element, but not those behind its hull of competing phases."]}}